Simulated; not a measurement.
{"material": "amorphous Ta₀.₉Si₀.₁O₂.₄₅ on InGaAs₂", "family": "amorphous insulators on silicon, germanium and other cubic channels", "design": {"channel": "InGaAs2", "host": "Ta", "guest": "Si", "share": 0.1, "nitrogen": 0}, "what": "one cell of amorphous Ta₀.₉Si₀.₁O₂.₄₅", "formula": "Ta26O71Si3", "method": "Quenched from the melt with the learned potential PET-MAD, which also gave the vibrations, and relaxed with its cell in r²SCAN (our DFT code). The gap with vibrations is from one snapshot, so its difference from the gap at rest is noisy. A gap is at Γ. It passes over one filled level for every 20 anions, and up to as many empty ones that are spread over fewer than ten atoms. The optical permittivity is from r²SCAN in VASP.", "check_against_measurements": {"summary": "This method failed its check, against internal photoemission from one group on 12 channels and photoemission from seven groups on silicon. Between channels, a change in the insulator's conduction edge over the channel's valence edge was 0.68 eV off (root mean square), where 0.5 was allowed and predicting no change gives 0.70. A change of insulator was 0.69 eV off for electrons, against 0.64, and 0.87 for holes, against 0.92. Without silica, both were about twice as far off as predicting no change. Against internal photoemission, the conduction edges of insulators other than silica lay 0.5 eV too low on silicon, on average, and 0.5 eV too high on germanium. Barriers for holes were 0.7 eV too high on average, and Al₂O₃'s and HfO₂'s on silicon 0.9 to 2.3 eV too high. Nine of the alloy channels weren't compared, SiGe among them. The channel's gap, which the barrier for electrons subtracts, is unchecked, as are the density, the permittivity and the bonds.", "properties": {}}, "caveats": ["By our own rule, a cell is partly crystallised if its cations' strongest Bragg peak is over half a perfect crystal's. Glassy ones have 0.15 to 0.4 of it, and some lie between.", "The hybrid's gaps of these glasses can miss those of real films by about 2 eV either way. Silica's is 9.9 eV against a measured 8.9 (Afanas'ev and Stesmans, 2000)."], "quench_ps": 13.8, "partly_crystallised": false, "density_g_cm3": 6.158, "optical_permittivity_zz": 3.654, "gap_ev": {"r2scan": 4.129, "hse06": 5.205, "dielectric_dependent_pbe0": 6.194, "dielectric_dependent_pbe0_with_vibrations": 5.875}, "cations": {"Si": {"anions_around": 4.0, "median_bond_angstrom": 1.63}, "Ta": {"anions_around": 5.462, "median_bond_angstrom": 1.947}}, "largest_force_left_ev_angstrom": 0.049, "structure_from_learned_potential": {"lattice_angstrom": [[11.634, 0.0, 0.0], [0.0, 11.634, 0.0], [0.0, 0.0, 11.634]], "sites_fractional": [["O", 0.1217, 0.3746, 0.6232], ["Ta", 0.1981, 0.7306, 0.7068], ["O", 0.8759, 0.5572, 0.7434], ["O", 0.535, 0.661, 0.983], ["Ta", 0.2236, 0.3574, 0.3119], ["O", 0.9454, 0.0405, 0.0862], ["O", 0.3419, 0.2822, 0.6667], ["Ta", 0.9934, 0.4362, 0.1608], ["O", 0.1745, 0.7056, 0.1696], ["O", 0.9385, 0.833, 0.919], ["Ta", 0.0102, 0.4994, 0.6569], ["O", 0.8965, 0.4396, 0.0122], ["O", 0.271, 0.3933, 0.4555], ["O", 0.4646, 0.0285, 0.5717], ["O", 0.4871, 0.21, 0.0499], ["Ta", 0.4106, 0.5761, 0.889], ["Ta", 0.0556, 0.1395, 0.4315], ["Ta", 0.8561, 0.9489, 0.9969], ["O", 0.3189, 0.6063, 0.0178], ["Ta", 0.5546, 0.0968, 0.45], ["O", 0.2489, 0.0753, 0.7058], ["O", 0.4586, 0.2217, 0.4816], ["O", 0.7755, 0.8971, 0.1227], ["Si", 0.7789, 0.5141, 0.9996], ["O", 0.3283, 0.2519, 0.2338], ["O", 0.9111, 0.0169, 0.7598], ["O", 0.816, 0.238, 0.6789], ["O", 0.0241, 0.4111, 0.8092], ["O", 0.6403, 0.7374, 0.2633], ["O", 0.9205, 0.2226, 0.4557], ["O", 0.0465, 0.0895, 0.5942], ["O", 0.4783, 0.5451, 0.1955], ["Ta", 0.4438, 0.1498, 0.1944], ["O", 0.5403, 0.5752, 0.7699], ["O", 0.7857, 0.6725, 0.4389], ["O", 0.4124, 0.0584, 0.3403], ["O", 0.0791, 0.1678, 0.8516], ["O", 0.6046, 0.6643, 0.5403], ["O", 0.7286, 0.3446, 0.3771], ["O", 0.273, 0.7647, 0.56], ["Ta", 0.5826, 0.3239, 0.9715], ["Ta", 0.0049, 0.2998, 0.9158], ["Si", 0.3296, 0.7541, 0.433], ["O", 0.0631, 0.6707, 0.7958], ["O", 0.0104, 0.0135, 0.3458], ["O", 0.0787, 0.4433, 0.2962], ["O", 0.033, 0.7156, 0.3481], ["O", 0.6925, 0.4397, 0.9225], ["Ta", 0.9241, 0.745, 0.4624], ["Ta", 0.5797, 0.6473, 0.1379], ["O", 0.3041, 0.6415, 0.3573], ["O", 0.9869, 0.6483, 0.5716], ["O", 0.2682, 0.4698, 0.2002], ["O", 0.6925, 0.1607, 0.4978], ["O", 0.1156, 0.2316, 0.3141], ["O", 0.8032, 0.104, 0.2592], ["O", 0.6179, 0.2318, 0.8417], ["Ta", 0.4398, 0.9, 0.2807], ["Ta", 0.7914, 0.3069, 0.5315], ["O", 0.8221, 0.8632, 0.3543], ["O", 0.9766, 0.6015, 0.1577], ["O", 0.8848, 0.3337, 0.2141], ["Si", 0.0421, 0.7161, 0.2074], ["O", 0.1299, 0.882, 0.7353], ["O", 0.2232, 0.1349, 0.4798], ["O", 0.3203, 0.7073, 0.8004], ["O", 0.4709, 0.7791, 0.4218], ["Ta", 0.2772, 0.4283, 0.6325], ["O", 0.3197, 0.4801, 0.7848], ["O", 0.818, 0.6386, 0.9503], ["O", 0.7124, 0.551, 0.1177], ["O", 0.6783, 0.305, 0.1076], ["O", 0.2957, 0.8664, 0.3517], ["O", 0.9867, 0.838, 0.1749], ["Ta", 0.0917, 0.0436, 0.7357], ["O", 0.0828, 0.3429, 0.0581], ["O", 0.432, 0.9935, 0.1414], ["Ta", 0.8872, 0.9578, 0.243], ["O", 0.698, 0.8833, 0.5418], ["Ta", 0.5676, 0.5338, 0.6199], ["O", 0.4295, 0.7603, 0.1811], ["O", 0.861, 0.232, 0.9075], ["O", 0.4647, 0.4286, 0.9528], ["O", 0.669, 0.4095, 0.5945], ["O", 0.7427, 0.034, 0.9231], ["Ta", 0.3149, 0.6229, 0.1869], ["Ta", 0.7536, 0.151, 0.8029], ["Ta", 0.3423, 0.1426, 0.5828], ["Ta", 0.7435, 0.2534, 0.2472], ["O", 0.6948, 0.0374, 0.7014], ["Ta", 0.9027, 0.6948, 0.8269], ["O", 0.7959, 0.7887, 0.7427], ["O", 0.9076, 0.4253, 0.5574], ["O", 0.4209, 0.5018, 0.5722], ["O", 0.5829, 0.1807, 0.2779], ["O", 0.5879, 0.9415, 0.3569], ["Ta", 0.6496, 0.7795, 0.4226], ["O", 0.1759, 0.5751, 0.6393], ["Ta", 0.806, 0.9242, 0.659], ["O", 0.9293, 0.8807, 0.5577]]}, "structure_after_r2scan": {"lattice_angstrom": [[11.672, 0.313, -0.054], [0.313, 11.6, -0.353], [-0.054, -0.353, 11.818]], "sites_fractional": [["O", 0.1187, 0.3802, 0.6142], ["Ta", 0.1934, 0.7334, 0.7011], ["O", 0.8647, 0.5629, 0.7359], ["O", 0.5166, 0.6624, 0.9846], ["Ta", 0.2298, 0.3494, 0.3063], ["O", 0.9599, 0.04, 0.0844], ["O", 0.3355, 0.2868, 0.6682], ["Ta", 0.9838, 0.4398, 0.1596], ["O", 0.1618, 0.6774, 0.1714], ["O", 0.9478, 0.82, 0.9316], ["Ta", 0.0033, 0.5091, 0.6493], ["O", 0.8902, 0.4457, 0.0084], ["O", 0.2723, 0.3916, 0.4498], ["O", 0.4781, 0.0371, 0.5775], ["O", 0.4944, 0.203, 0.0549], ["Ta", 0.3962, 0.5715, 0.8882], ["Ta", 0.0645, 0.1428, 0.435], ["Ta", 0.8661, 0.9507, 0.9996], ["O", 0.3096, 0.5959, 0.0195], ["Ta", 0.5563, 0.1016, 0.4523], ["O", 0.2576, 0.0723, 0.704], ["O", 0.4516, 0.2235, 0.4861], ["O", 0.7847, 0.9139, 0.123], ["Si", 0.7688, 0.5218, 0.0004], ["O", 0.3275, 0.2263, 0.2321], ["O", 0.9237, 0.0199, 0.7611], ["O", 0.8153, 0.2377, 0.681], ["O", 0.0198, 0.4225, 0.8027], ["O", 0.6025, 0.7688, 0.2622], ["O", 0.9196, 0.2158, 0.4607], ["O", 0.0534, 0.0913, 0.5944], ["O", 0.4839, 0.5434, 0.187], ["Ta", 0.4587, 0.134, 0.1906], ["O", 0.5286, 0.572, 0.7758], ["O", 0.7738, 0.6732, 0.3869], ["O", 0.4291, 0.0524, 0.3388], ["O", 0.084, 0.1808, 0.8439], ["O", 0.6158, 0.6543, 0.5508], ["O", 0.7249, 0.3495, 0.3867], ["O", 0.2714, 0.7676, 0.5617], ["Ta", 0.577, 0.3219, 0.9788], ["Ta", 0.0015, 0.3167, 0.9074], ["Si", 0.327, 0.7561, 0.4354], ["O", 0.0491, 0.6706, 0.769], ["O", 0.0314, 0.0201, 0.3376], ["O", 0.089, 0.4462, 0.2774], ["O", 0.0241, 0.7158, 0.3502], ["O", 0.6804, 0.438, 0.9368], ["Ta", 0.9048, 0.7494, 0.4531], ["Ta", 0.5645, 0.6569, 0.1343], ["O", 0.2964, 0.6452, 0.3547], ["O", 0.9577, 0.6355, 0.5492], ["O", 0.2903, 0.4536, 0.2055], ["O", 0.6944, 0.1634, 0.4966], ["O", 0.1141, 0.2401, 0.3274], ["O", 0.8154, 0.1186, 0.2557], ["O", 0.6216, 0.2268, 0.8486], ["Ta", 0.4547, 0.8868, 0.2897], ["Ta", 0.7901, 0.3029, 0.5379], ["O", 0.8484, 0.8838, 0.3542], ["O", 0.9564, 0.6046, 0.1631], ["O", 0.8769, 0.3469, 0.2159], ["Si", 0.0334, 0.7104, 0.2119], ["O", 0.1325, 0.887, 0.7418], ["O", 0.2302, 0.1286, 0.4823], ["O", 0.3066, 0.7064, 0.8033], ["O", 0.4686, 0.7589, 0.4308], ["Ta", 0.2724, 0.432, 0.6226], ["O", 0.3071, 0.4851, 0.778], ["O", 0.7999, 0.6391, 0.9419], ["O", 0.7104, 0.5725, 0.1192], ["O", 0.6667, 0.3171, 0.1196], ["O", 0.3086, 0.8731, 0.3632], ["O", 0.9942, 0.8365, 0.174], ["Ta", 0.1014, 0.0514, 0.7334], ["O", 0.0778, 0.3481, 0.0509], ["O", 0.4642, 0.9716, 0.1494], ["Ta", 0.9023, 0.968, 0.2429], ["O", 0.7412, 0.8392, 0.5398], ["Ta", 0.5609, 0.5323, 0.6266], ["O", 0.4068, 0.7532, 0.1825], ["O", 0.8649, 0.2386, 0.9007], ["O", 0.4549, 0.4208, 0.9432], ["O", 0.6595, 0.4022, 0.6054], ["O", 0.7581, 0.038, 0.9166], ["Ta", 0.3115, 0.6112, 0.1895], ["Ta", 0.7624, 0.1513, 0.8016], ["Ta", 0.3453, 0.1419, 0.5885], ["Ta", 0.7415, 0.2649, 0.251], ["O", 0.7119, 0.0371, 0.6858], ["Ta", 0.894, 0.6939, 0.8311], ["O", 0.7995, 0.8035, 0.7577], ["O", 0.8991, 0.4205, 0.5629], ["O", 0.416, 0.5052, 0.5733], ["O", 0.5891, 0.177, 0.2793], ["O", 0.5901, 0.9296, 0.3977], ["Ta", 0.6404, 0.7635, 0.435], ["O", 0.1702, 0.5804, 0.621], ["Ta", 0.8292, 0.9213, 0.6634], ["O", 0.9518, 0.8724, 0.5631]]}, "run_times": ["r²SCAN and HSE06 on the channel's crystal in our DFT code (8 atoms): 279 s on 16 vCPUs (AMD EPYC).", "melt, quench and vibrations of the glass with PET-MAD, 6 runs (100 atoms): 1,555 to 1,980 s each on 4 vCPUs (AMD EPYC).", "r²SCAN relaxation of the glass in our DFT code, 6 runs (100 atoms): 198 to 371 s each on 16 vCPUs (AMD EPYC, Intel Xeon).", "levels of the glass in our DFT code, once with HSE06 and twice with dielectric-dependent PBE0, 6 runs (100 atoms): 230 to 503 s each on 16 vCPUs (AMD EPYC, Intel Xeon).", "melt and quench of the insulator on the channel with PET-MAD, 10 runs (238 atoms): 548 to 1,627 s each on 16 vCPUs (AMD EPYC, Intel Xeon).", "r²SCAN relaxation of the stack in our DFT code, 10 runs (238 atoms): 249 to 848 s each on 16 vCPUs (AMD EPYC, Intel Xeon)."]}